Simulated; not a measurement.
{"formula": "C19H14FNO2", "space_group": "P-1", "property": "electric field gradients and quadrupole couplings", "method": {"name": "r²SCAN+rVV10", "program": "dft", "known_error": "In our tests on 74 crystals, 83 quadrupole couplings of various elements lay typically 10% from the measured ones, and within 25% four times in five, though small ones can be far off."}, "notes": ["The gradients are for atoms at rest. Vzz is the tensor's principal value of largest size. A coupling is the size of eQVzz/h, for the isotope's tabulated quadrupole moment Q (Stone, IAEA, INDC(NDS)-0833, 2021). A site's number counts its element's sites in the structure's order.", "Our tests had no ²H, and no ¹⁴N in a molecule. Where water or a CH₃, NH₃ or NH₄ group turns, a measured coupling is an average, and can be far smaller.", "The remaining notes are on the crystal's structure and ground state.", "In a crystal of molecules, the gap in r²SCAN+rVV10 was typically 35 to 45% narrower than by G₀W₀ in our tests."], "caution": "Some of these results are doubtful; see the notes after them.", "values": {"sites": {"C1": {"Vzz_1e21_V_per_m2": 3.08, "asymmetry": 0.03}, "C2": {"Vzz_1e21_V_per_m2": 3.27, "asymmetry": 0.03}, "C3": {"Vzz_1e21_V_per_m2": 3.34, "asymmetry": 0.11}, "C4": {"Vzz_1e21_V_per_m2": 3.15, "asymmetry": 0.11}, "C5": {"Vzz_1e21_V_per_m2": 3.59, "asymmetry": 0.13}, "C6": {"Vzz_1e21_V_per_m2": 2.43, "asymmetry": 0.43}, "C7": {"Vzz_1e21_V_per_m2": 4.03, "asymmetry": 0.16}, "C8": {"Vzz_1e21_V_per_m2": 2.55, "asymmetry": 0.25}, "C9": {"Vzz_1e21_V_per_m2": 3.95, "asymmetry": 0.94}, "C10": {"Vzz_1e21_V_per_m2": 2.38, "asymmetry": 0.81}, "C11": {"Vzz_1e21_V_per_m2": 3.11, "asymmetry": 0.15}, "C12": {"Vzz_1e21_V_per_m2": 1.12, "asymmetry": 0.31}, "C13": {"Vzz_1e21_V_per_m2": -4.44, "asymmetry": 0.81}, "C14": {"Vzz_1e21_V_per_m2": 2.5, "asymmetry": 0.15}, "C15": {"Vzz_1e21_V_per_m2": 2.67, "asymmetry": 0.07}, "C16": {"Vzz_1e21_V_per_m2": 1.98, "asymmetry": 0.68}, "C17": {"Vzz_1e21_V_per_m2": -2.61, "asymmetry": 0.36}, "C18": {"Vzz_1e21_V_per_m2": 2.32, "asymmetry": 0.18}, "C19": {"Vzz_1e21_V_per_m2": 1.71, "asymmetry": 0.28}, "H1": {"Vzz_1e21_V_per_m2": 2.83, "asymmetry": 0.05, "isotope": "2H", "quadrupole_coupling_size_MHz": 0.196, "highest_NQR_line_MHz": 0.149}, "H2": {"Vzz_1e21_V_per_m2": 2.78, "asymmetry": 0.07, "isotope": "2H", "quadrupole_coupling_size_MHz": 0.192, "highest_NQR_line_MHz": 0.147}, "H3": {"Vzz_1e21_V_per_m2": 2.84, "asymmetry": 0.05, "isotope": "2H", "quadrupole_coupling_size_MHz": 0.196, "highest_NQR_line_MHz": 0.15}, "H4": {"Vzz_1e21_V_per_m2": 2.84, "asymmetry": 0.05, "isotope": "2H", "quadrupole_coupling_size_MHz": 0.197, "highest_NQR_line_MHz": 0.15}, "H5": {"Vzz_1e21_V_per_m2": 2.87, "asymmetry": 0.05, "isotope": "2H", "quadrupole_coupling_size_MHz": 0.198, "highest_NQR_line_MHz": 0.151}, "H6": {"Vzz_1e21_V_per_m2": 2.82, "asymmetry": 0.06, "isotope": "2H", "quadrupole_coupling_size_MHz": 0.195, "highest_NQR_line_MHz": 0.149}, "H7": {"Vzz_1e21_V_per_m2": 2.83, "asymmetry": 0.07, "isotope": "2H", "quadrupole_coupling_size_MHz": 0.195, "highest_NQR_line_MHz": 0.15}, "H8": {"Vzz_1e21_V_per_m2": 2.81, "asymmetry": 0.04, "isotope": "2H", "quadrupole_coupling_size_MHz": 0.194, "highest_NQR_line_MHz": 0.148}, "H9": {"Vzz_1e21_V_per_m2": 2.85, "asymmetry": 0.07, "isotope": "2H", "quadrupole_coupling_size_MHz": 0.197, "highest_NQR_line_MHz": 0.151}, "H10": {"Vzz_1e21_V_per_m2": 2.7, "asymmetry": 0.03, "isotope": "2H", "quadrupole_coupling_size_MHz": 0.187, "highest_NQR_line_MHz": 0.141}, "H11": {"Vzz_1e21_V_per_m2": 2.99, "asymmetry": 0.07, "isotope": "2H", "quadrupole_coupling_size_MHz": 0.207, "highest_NQR_line_MHz": 0.159}, "H12": {"Vzz_1e21_V_per_m2": 2.91, "asymmetry": 0.07, "isotope": "2H", "quadrupole_coupling_size_MHz": 0.201, "highest_NQR_line_MHz": 0.154}, "H13": {"Vzz_1e21_V_per_m2": 3.02, "asymmetry": 0.05, "isotope": "2H", "quadrupole_coupling_size_MHz": 0.209, "highest_NQR_line_MHz": 0.159}, "H14": {"Vzz_1e21_V_per_m2": 2.81, "asymmetry": 0.04, "isotope": "2H", "quadrupole_coupling_size_MHz": 0.194, "highest_NQR_line_MHz": 0.148}, "O1": {"Vzz_1e21_V_per_m2": -16.7, "asymmetry": 0.25, "isotope": "17O", "quadrupole_coupling_size_MHz": 10.3, "highest_NQR_line_MHz": 3.06}, "O2": {"Vzz_1e21_V_per_m2": -17.2, "asymmetry": 0.13, "isotope": "17O", "quadrupole_coupling_size_MHz": 10.6, "highest_NQR_line_MHz": 3.18}, "N": {"Vzz_1e21_V_per_m2": -6.03, "asymmetry": 0.01, "Vzz_axis": "at 89° to its shortest bond (to C)", "isotope": "14N", "quadrupole_coupling_size_MHz": 2.98, "highest_NQR_line_MHz": 2.24}, "F": {"Vzz_1e21_V_per_m2": 27.4, "asymmetry": 0.18}}}, "structure": {"cell": {"a": 9.147, "b": 9.355, "c": 9.756, "alpha": 78.38, "beta": 61.68, "gamma": 73.53}, "sites": [["C", "2i", 0.0049, 0.4466, 0.2272], ["C", "2i", 0.0161, 0.1958, 0.1882], ["C", "2i", 0.029, 0.6498, 0.8408], ["C", "2i", 0.085, 0.3885, 0.3234], ["C", "2i", 0.0953, 0.1381, 0.2847], ["C", "2i", 0.1312, 0.2337, 0.3524], ["C", "2i", 0.2073, 0.1663, 0.462], ["C", "2i", 0.232, 0.7224, 0.2499], ["C", "2i", 0.2513, 0.1284, 0.7528], ["C", "2i", 0.3048, 0.25, 0.4853], ["C", "2i", 0.2891, 0.7375, 0.3539], ["C", "2i", 0.3524, -0.001, 0.8103], ["C", "2i", 0.351, 0.6916, 0.0985], ["C", "2i", 0.418, 0.3349, 0.3747], ["C", "2i", 0.4213, 0.3072, 0.8477], ["C", "2i", 0.4625, 0.7236, 0.3065], ["C", "2i", 0.4812, 0.2699, 0.5787], ["C", "2i", 0.4764, 0.3232, 0.9528], ["C", "2i", 0.4708, 0.655, 0.5685], ["H", "2i", 0.0122, 0.8789, 0.8634], ["H", "2i", 0.031, 0.4331, 0.7938], ["H", "2i", 0.0924, 0.6054, 0.9152], ["H", "2i", 0.1095, 0.4632, 0.3779], ["H", "2i", 0.1273, 0.0187, 0.3116], ["H", "2i", 0.0982, 0.7375, 0.2822], ["H", "2i", 0.1988, 0.7647, 0.4722], ["H", "2i", 0.291, 0.9877, 0.9376], ["H", "2i", 0.2858, 0.3225, 0.8864], ["H", "2i", 0.3487, 0.9002, 0.7689], ["H", "2i", 0.371, 0.5935, 0.623], ["H", "2i", 0.3858, 0.3486, 0.0713], ["H", "2i", 0.4246, 0.3786, 0.2614], ["H", "2i", 0.4848, 0.0047, 0.7644], ["O", "2i", 0.098, 0.1641, 0.8149], ["O", "2i", 0.1929, 0.0406, 0.528], ["N", "2i", 0.3464, 0.2094, 0.6101], ["F", "2i", 0.2965, 0.675, 0.9971]], "relaxed_in": "r²SCAN+rVV10", "starting_structure": "a measured one from the Crystallography Open Database"}, "ground_state": {"method": "r²SCAN+rVV10", "program": "dft", "energy_above_hull_meV_per_atom": 243, "magnetic_order": "none"}, "notes_on_the_results": {"notes": ["By Löwdin's projections, N's p orbital along the axis of Vzz holds 1.50 electrons, and the two across it 1.19 each on average. These counts move charge from anions to cations, so they compare only between sites with like neighbours, and to about 0.03 electron. In our tests such counts followed large changes of a gradient, but not always those of about 10%.", "Where the asymmetry is near 1, Vzz's sign and axis say little.", "The remaining notes are on the crystal's structure and ground state.", "Its volume ends 9% smaller than in the measured structure from which it began. The calculation leaves out thermal and zero-point expansion."]}, "run_times": {"this_property": ["r²SCAN+rVV10 single point with electric field gradients (74 atoms, 60 k-points): 38 s on 16 vCPUs (Intel Xeon).", "r²SCAN+rVV10 single point (74 atoms, 60 k-points): 58 s on 16 vCPUs (Intel Xeon).", "Together these used 26 vCPU-minutes."]}}